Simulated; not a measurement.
{"formula": "YAcCr2O8", "space_group": "F222", "property": "effective masses", "method": {"name": "r²SCAN+U without spin–orbit coupling or phonons, as the bare bands' conductivity masses, averaged over each edge's carriers at 300 K", "program": "The DFT code and BoltzTraP2 26.3.1"}, "notes": ["A carrier's mass is the harmonic mean over directions.", "The distance to the next band is the least at one k-point, among the states within 0.1 eV of the edge.", "A density-of-states mass is that of one band with both spins which would hold as many carriers.", "The moments are held in their order, which a real crystal may have lost at 300 K. Another order, even of nearly the same energy, can halve or double a heavy mass.", "Values are capped at 50 mₑ. A heavier mass is only rough, and the interpolation's noise can make it far too light.", "These masses can depend strongly on the U, and with the same U two codes differed by a quarter in one of our tests. Real carriers in such a crystal may hop as small polarons, which are left out.", "Coordinates of k are in the reciprocal axes of the conventional cell.", "The remaining notes are on the crystal's structure and ground state.", "r²SCAN+U can choose the wrong magnetic order, or give one to a crystal that really has none.", "With a U, an order of the d orbitals can distort a crystal far more than it really does."], "caution": "Some of these results are doubtful; see the notes after them.", "values": {"electron_mass_mₑ": 4.8, "electron_masses_by_direction_mₑ": {"along a": 1.9, "along c": 19, "along b": 23}, "electron_density_of_states_mass_mₑ": 5.4, "effective_density_of_conduction_states_at_300_K_per_cm3": 3.2e+20, "conduction_bottom_at": "zone-boundary point k = (0, 1, 1)", "distance_to_the_next_conduction_band_of_its_spin_eV": 0.01, "distance_to_the_conduction_bottom_of_the_other_spin_eV": 0.75, "hole_mass_mₑ": 7.1, "hole_masses_by_direction_mₑ": {"along a": 2.5, "along c": "over 50", "along b": "over 50"}, "hole_density_of_states_mass_mₑ": 11, "effective_density_of_valence_states_at_300_K_per_cm3": 9.3e+20, "valence_top_at": "near k = (0.5, 0, 0)", "distance_to_the_next_valence_band_of_its_spin_eV": 0.04, "distance_to_the_valence_top_of_the_other_spin_eV": 2.07}, "structure": {"cell": {"a": 6.438, "b": 10.423, "c": 10.454}, "sites": [["Y", "4a", 0, 0, 0], ["Cr", "4b", 0, 0, 0.5], ["Cr", "4c", 0.25, 0.25, 0.25], ["Ac", "4d", 0.25, 0.25, 0.75], ["O", "16k", 0.092, 0.1552, 0.159], ["O", "16k", 0.1763, 0.0852, 0.585]], "relaxed_in": "r²SCAN+U (U = 1 eV on Cr)", "starting_structure": "a calculated one from the Alexandria database"}, "ground_state": {"method": "r²SCAN+U", "program": "dft", "energy_above_hull_meV_per_atom": 59, "magnetic_order": "ferromagnetic"}, "notes_on_the_results": {"notes": ["Holes, whose edge lies at a point near k = (0.5, 0, 0): 2.51 mₑ along a, 67 along c and 100 along b, with a harmonic mean of 7.09. Their density-of-states mass, that of one band with both spins which would hold as many carriers as all their valleys do, is 11.1 mₑ. At the edge's own wavevector, the next band of its spin lies 0.28 eV lower. Among the states within 0.1 eV of the edge, that vertical distance falls to about 0.04 eV. The other spin's edge lies about 2.07 eV lower.", "HSE06 puts the conduction bottom at Γ, so the electrons' masses may differ from these.", "HSE06 puts the valence top at zone-boundary point k = (0.5, 0.5, 0.5), so the holes' masses may differ from these.", "The gap of these bands, 0.44 eV, is well under HSE06's, 2.12, but HSE06 can overstate the gaps of such compounds, so either may be the nearer.", "The real crystal may be a metal, without these band edges.", "The remaining notes are on the crystal's structure and ground state.", "The crystal's structure is within 0.1 Å of space group I-4m2.", "The crystal's relaxation began in space group I-4m2 with 12 atoms in the primitive cell, and didn't keep that symmetry.", "In our tests on oxides of tetravalent or pentavalent Cr, so narrow a gap in r²SCAN with a U was typically a quarter of HSE06's. So it may be several times too narrow, though the only one that we could set against measurement was too wide."], "on_the_method": {"known_error": "We have no test on magnets or on bands as narrow as its electrons' and holes', whose masses depend strongly on the functional and the U, and whose real carriers often hop as small polarons."}}, "run_times": {"this_property": ["r²SCAN+U single point with band energies, 5 runs (12 atoms, 6×6×6 k-mesh, spin-polarised): from 65 s (bands at 58 k-points) to 2.2 min (bands at 320 k-points) on 16 vCPUs (Intel Xeon), summing to 7.8 min.", "r²SCAN+U single point with band energies (12 atoms, 6×6×6 k-mesh, bands at 1 k-point, spin-polarised): 3.2 min on 4 vCPUs (Intel Xeon).", "BoltzTraP2, band interpolation and Boltzmann transport (12 atoms, 4 bands, 565 irreducible k-points): 5 s on 4 vCPUs (AMD EPYC).", "Together these used 2.3 vCPU-hours."]}}